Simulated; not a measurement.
{"formula": "HfNbO4", "space_group": "I4_1md", "property": "relaxed structure and formation energy", "method": {"name": "r²SCAN", "program": "dft", "known_error": "On oxides and halides in our tests, it missed measured formation enthalpies by 0.07 eV per atom and volumes by 1% on average. Its competing phases and elements may have used any of our builds. Put on one zero, their energies agreed within 0.13 meV per atom in nine of ten, but about one magnetic run in fifty ended in another state."}, "notes": ["A learned potential took the relaxation's first steps, and DFT finished it. No distortion of lower symmetry was looked for, except any that an order of spins or orbitals brings, so the crystal may be unstable against one.", "The values with spin–orbit coupling rest on a further run, with no atom moved and the spins started along c. All the others leave it out.", "The hull is built from a list of measured and predicted phases of these elements, in the same method. Most of those were relaxed by a learned potential and then loosely by DFT, which in a few left the potential's cell as it was.", "In our tests the cohesive energies of 22 transition metals missed by 0.4 eV per atom on average, and a compound carries its elements' errors in proportion.", "A label such as O1 counts that element's sites, in the structure's order.", "The formation energy is relative to hcp Hf, bcc Nb and O₂ molecules.", "Its gap is called direct or indirect in the zone of the magnetic cell, which is twice as large as the crystal's primitive cell and folds its bands.", "r²SCAN can choose the wrong magnetic order, or give one to a crystal that really has none."], "caution": "Some of these results are doubtful; see the notes after them.", "values": {"formation_energy_eV_per_atom": -3.21, "energy_above_hull_meV_per_atom": 87, "cohesive_energy_eV_per_atom": 7.24, "band_gap_eV": 0.3, "gap_is_direct": false, "least_direct_gap_eV": 0.31, "density_g_per_cm3": 7.54, "volume_Å3_per_atom": 12.31, "magnetic_order": "antiferromagnetic", "kind_of_order_is_decided_in_this_method": true, "net_moment_μB_per_formula_unit": 0.0, "formation_energy_with_spin_orbit_eV_per_atom": -3.209, "band_gap_with_spin_orbit_eV": 0.3, "dimensions_of_bonding": 3, "is_polar": true, "nearest_neighbours_Å": {"Nb–O": 2.0, "Hf–O": 2.06}, "neighbours": {"Hf": "6 O (2 at 2.06, 2 at 2.07 and 2 at 2.12 Å) [HfO₆ octahedron, angles 80 to 99°]", "Nb": "6 O (2 at 2.00, 2 at 2.08 and 2 at 2.15 Å) [NbO₆ octahedron, angles 79 to 100°]", "O1": "2 Nb at 2.00 and 2.15 Å and 1 Hf at 2.12 Å", "O2": "2 Hf at 2.06 and 2.07 Å and 1 Nb at 2.08 Å"}, "shortest_distances_of_other_pairs_Å": {"Hf–Nb": 3.19, "Hf–Hf": 3.75, "Nb–Nb": 3.75}, "lowest_mixture_of_other_formulas": [{"formula": "HfO2", "space_group": "P2_1/c", "share_of_atoms": 0.5, "formation_energy_eV_per_atom": -3.802, "structure_is_from": "the Materials Project"}, {"formula": "NbO2", "space_group": "I4_1/a", "share_of_atoms": 0.5, "formation_energy_eV_per_atom": -2.793, "structure_is_from": "the Materials Project"}], "energy_above_that_mixture_meV_per_atom": 87}, "structure": {"cell": {"a": 6.786, "c": 6.414}, "sites": [["Hf", "4a", 0, 0, 0], ["Nb", "4a", 0, 0, 0.5034], ["O", "8b", 0, 0.2944, 0.4991], ["O", "8b", 0, 0.3047, 0.0039]], "relaxed_in": "r²SCAN", "before_relaxation": {"source": "a calculated one from the Alexandria database", "space_group": "I4_1md", "cell": {"a": 6.88, "c": 6.379}, "sites": [["Hf", "4a", 0, 0, 0], ["Nb", "4a", 0, 0, 0.4995], ["O", "8b", 0, 0.3012, 0.5094], ["O", "8b", 0, 0.3036, 0.0058]]}}, "notes_on_the_results": {"notes": ["Through its 6 O, Hf shares edges with 2 Nb, and corners with 4 Hf (Hf–O–Hf 131°) and 4 Nb. Through its 6 O, Nb shares edges with 2 Hf, and corners with 4 Hf and 4 Nb (Nb–O–Nb 130°).", "Another structure of this formula, one from the Materials Project in space group C2/c, lies 4 meV per atom above the crystal, which counts as a tie, and its volume is about 9% smaller.", "Against the structure on which the magnetic orders were first compared, the lowest one's relaxation strains the crystal by up to 1.0% and shifts atoms by up to 0.07 Å.", "Without a U, the gap in r²SCAN of a compound with moments on an open d shell can be several times too narrow."]}, "run_times": {"relaxation_and_ground_state": ["The learned potential PET-MAD, first guess at the structure, which DFT may not use (12 atoms): 14 s on 4 vCPUs (Intel Xeon).", "r²SCAN single point, 15 runs: from 9 s (12 atoms, 5×5×5 k-mesh, spin-polarised, light settings) to 2.6 min (48 atoms, 48 k-points, spin-polarised, light settings) on 4 vCPUs, summing to 13 min.", "r²SCAN single point, 9 runs (spin-polarised): from 10 s (24 atoms, 72 k-points, light settings) to 55 s (48 atoms, 64 k-points) on 16 vCPUs (AMD EPYC), summing to 4.1 min.", "r²SCAN relaxation, 2 runs (spin-polarised, 7 steps): 33 s (12 atoms, 256 k-points) and 78 s (24 atoms, 75 k-points) on 4 vCPUs (AMD EPYC 9R45).", "r²SCAN relaxation, 2 runs (24 atoms, spin-polarised): 6 s (75 k-points, 8 steps) and 8 s (128 k-points, 9 steps) on one H100 GPU.", "r²SCAN relaxation, 3 runs (spin-polarised): from 24 s (12 atoms, 256 k-points, 7 steps) to 4.8 min (48 atoms, 64 k-points, 9 steps) on 16 vCPUs, summing to 6.2 min.", "r²SCAN single point with band energies (24 atoms, 128 k-points, bands at 133 k-points, spin-polarised): 5 s on one H100 GPU.", "r²SCAN single point with band energies (24 atoms, 128 k-points, bands at 32 k-points, spin-polarised): 8.3 min on 4 vCPUs (AMD EPYC 7R43).", "r²SCAN single point with band energies (24 atoms, 48 k-points, bands at 10 k-points, spin-polarised): 22 s on 16 vCPUs (AMD EPYC).", "r²SCAN+SOC single point with band energies (24 atoms, 48 k-points, bands at 10 k-points): 2.9 min on 16 vCPUs (AMD EPYC).", "Together these used 5.2 vCPU-hours and 19 s of an H100."]}}